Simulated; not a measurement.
{"formula": "BaAgF5", "space_group": "P-1", "property": "dielectric response", "method": {"name": "r²SCAN perturbation theory, at 0 K", "program": "dft", "known_error": "In our tests against measurements, in r²SCAN, electronic permittivities under 5, in transition metals' compounds, were typically 10% off (4 crystals), and static ones under 20 were 4% off (85, mostly measured at room temperature)."}, "notes": ["In our tests on crystals that have gaps under 1.5 eV and no Pb or Bi, the electronic permittivity was up to 40% off.", "The indices and the reflectance, at normal incidence, hold well below the gap and above the vibrations, and the polarisability is by Clausius and Mossotti's relation. A single permittivity is a mean over directions, and the single index and the reflectance follow from the mean electronic permittivity. The principal indices are listed lowest first, and the birefringence is their spread.", "Tensors have x along a and y in the plane of a and b, and a Born tensor is that of the atom at its site's listed position, with a row for each direction of the field. An element's sites are numbered in the structure's order.", "The listed frequencies are harmonic, at Γ and transverse, with each degenerate set given once. Stability away from Γ wasn't calculated.", "The remaining notes are on the crystal's structure and ground state.", "In our tests on oxides and fluorides of Cu or Ag that is beyond divalent, the gap in r²SCAN was typically 45 to 65% narrower than HSE06's, which may itself be too wide."], "caution": "Some of these results are doubtful; see the notes after them.", "values": {"static_permittivity": 9.11, "electronic_permittivity": 2.95, "ionic_permittivity": 6.16, "refractive_index": 1.72, "principal_refractive_indices": [1.539, 1.78, 1.819], "birefringence": 0.28, "reflectance_below_the_gap": 0.07, "electronic_polarisability_Å3_per_formula_unit": 10.0, "static_permittivity_tensor": [[10.6, 1.46, -0.65], [1.46, 8.03, -0.84], [-0.65, -0.84, 8.67]], "electronic_permittivity_tensor": [[2.92, 0.36, -0.22], [0.36, 2.75, 0.18], [-0.22, 0.18, 3.17]], "born_charges_e": [{"site": "Ag", "mean": 2.25, "tensor": [[2.19, 0.48, -0.18], [0.42, 2.08, 0.2], [-0.34, 0.26, 2.49]]}, {"site": "Ba", "mean": 2.8, "tensor": [[2.87, 0.06, -0.09], [0.13, 2.57, 0.27], [0.11, 0.2, 2.96]]}, {"site": "F1", "mean": -1.41, "tensor": [[-1.49, -0.02, 0.02], [0.09, -1.3, -0.12], [0, -0.1, -1.43]]}, {"site": "F2", "mean": -1.01, "tensor": [[-0.78, -0.24, -0.29], [-0.27, -1.11, -0.38], [-0.29, -0.36, -1.13]]}, {"site": "F3", "mean": -0.85, "tensor": [[-0.64, -0.12, -0.43], [-0.2, -0.81, -0.37], [-0.46, -0.33, -1.09]]}, {"site": "F4", "mean": -0.94, "tensor": [[-1.11, -0.07, 0.61], [-0.1, -0.7, 0.3], [0.53, 0.21, -1.02]]}, {"site": "F5", "mean": -0.84, "tensor": [[-1.03, -0.09, 0.36], [-0.08, -0.73, 0.1], [0.44, 0.14, -0.78]]}], "infrared_active_frequencies_cm-1": [28, 81, 88, 104, 124, 161, 199, 207, 215, 219, 240, 247, 255, 284, 442, 501, 566, 579], "permittivity_that_each_adds": [1.55, 0.91, 0.76, 0.68, 0.19, 0.2, 0.54, 0.03, 0.4, 0.21, 0.04, 0.08, 0.04, 0.24, 0.01, 0.02, 0.14, 0.12], "other_optical_frequencies_cm-1": [42, 61, 83, 91, 93, 103, 122, 149, 180, 195, 207, 226, 240, 245, 255, 271, 279, 447, 506, 572, 590], "highest_polar_longitudinal_frequency_cm-1": 617}, "structure": {"cell": {"a": 4.646, "b": 6.231, "c": 7.628, "alpha": 89.76, "beta": 104.97, "gamma": 91.71}, "sites": [["Ag", "2i", -0.0047, 0.295, 0.1582], ["Ba", "2i", 0.3233, 0.2053, 0.6689], ["F", "2i", 0.2034, 0.9856, 0.3686], ["F", "2i", 0.2179, 0.4937, 0.3455], ["F", "2i", 0.2525, 0.8906, 0.0208], ["F", "2i", 0.2475, 0.3624, -0.0024], ["F", "2i", 0.2719, 0.7484, 0.6883]], "relaxed_in": "r²SCAN", "starting_structure": "a guess, made by putting other elements into another crystal's structure, and relaxing or resizing it with learned potentials"}, "ground_state": {"method": "r²SCAN", "program": "dft", "energy_above_hull_meV_per_atom": 7, "magnetic_order": "none"}, "notes_on_the_results": {"notes": ["The least direct gap is only 1.45 eV in r²SCAN, whose gaps are usually too narrow, so the electronic permittivity and the figures that grow with it may be too large. In our tests r²SCAN's ε∞ was 7% above measurement in GaAs, but 29% in Cu₂O, whose band edge has d states.", "Of the 6.16 that the ions add to the mean permittivity, 1.55 comes from the vibration at 28 cm⁻¹ (kinetic energy 67% F, 23% Ba and 11% Ag), 0.91 from that at 81 cm⁻¹ (48% Ba, 31% F and 22% Ag) and 0.76 from that at 88 cm⁻¹ (43% Ba, 38% F and 19% Ag). The polar vibrations' mean frequency, weighted by what each adds and taken over inverse squares, is 51 cm⁻¹.", "The lowest optical vibration's kinetic energy is 67% F, 23% Ba and 11% Ag, and the highest one's 74% F and 26% Ag.", "The structure's symmetry forbids piezoelectricity."]}, "run_times": {"this_property": ["r²SCAN DFPT Γ-point phonons, permittivity and Born charges with their ground state (14 atoms, 112 k-points, further k-points of its own for the field's response): 2.5 min on 16 vCPUs (Intel Xeon)."]}}